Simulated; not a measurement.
{"formula": "LiNbO2", "space_group": "R3m", "property": "electronic permittivity and Born charges", "method": {"name": "HSE06 perturbation theory, with the ions held, on the structure from r²SCAN", "program": "dft", "known_error": "In our tests of HSE06 on 19 crystals without moments, the electronic permittivity was typically 2% from the measured one, and at worst 35% too low."}, "notes": ["The indices and the reflectance, at normal incidence, hold well below the gap and above the vibrations, and the polarisability is by Clausius and Mossotti's relation. A single permittivity is a mean over directions, and the single index and the reflectance follow from the mean electronic permittivity. The principal indices are listed lowest first, and the birefringence is their spread.", "Tensors have x along a and y in the plane of a and b, and a Born tensor is that of the atom at its site's listed position, with a row for each direction of the field. An element's sites are numbered in the structure's order.", "The structure's stability wasn't tested in HSE06.", "The remaining notes are on the crystal's structure and ground state.", "The gap in r²SCAN is typically 20 to 30% too narrow, by our tests."], "structure": {"cell": {"a": 2.896, "c": 15.904}, "sites": [["Li", "3a", 0, 0, 0], ["Nb", "3a", 0, 0, 0.1717], ["O", "3a", 0, 0, 0.4216], ["O", "3a", 0, 0, 0.5889]], "relaxed_in": "r²SCAN", "starting_structure": "a calculated one from the Alexandria database"}, "values": {"electronic_permittivity": 8.05, "refractive_index": 2.84, "principal_refractive_indices": [1.887, 3.209, 3.209], "birefringence": 1.322, "reflectance_below_the_gap": 0.229, "electronic_polarisability_Å3_per_formula_unit": 6.45, "electronic_permittivity_tensor": [[10.3, 0, 0], [0, 10.3, 0], [0, 0, 3.56]], "born_charges_e": [{"site": "Li", "mean": 1.29, "tensor": [[1.07, 0, 0], [0, 1.07, 0], [0, 0, 1.74]]}, {"site": "Nb", "mean": 2.25, "tensor": [[2.61, 0, 0], [0, 2.61, 0], [0, 0, 1.51]]}, {"site": "O1", "mean": -1.73, "tensor": [[-1.8, 0, 0], [0, -1.8, 0], [0, 0, -1.6]]}, {"site": "O2", "mean": -1.81, "tensor": [[-1.89, 0, 0], [0, -1.89, 0], [0, 0, -1.65]]}]}, "ground_state": {"method": "r²SCAN", "program": "dft", "energy_above_hull_meV_per_atom": 26, "magnetic_order": "none"}, "notes_on_the_results": {"notes": ["The remaining notes are on the crystal's structure and ground state.", "The crystal lies 26 meV per atom above another structure of this formula, a measured one (COD 1008671) in space group P6_3/mmc."]}, "run_times": {"this_property": ["HSE06 single point (4 atoms, 108 k-points): 5 s on 16 vCPUs (AMD EPYC).", "HSE06 DFPT permittivity and Born charges with their ground state (4 atoms, 108 k-points, further k-points of its own for the field's response): 16 s on 16 vCPUs (AMD EPYC).", "Together these used 5.6 vCPU-minutes."]}}